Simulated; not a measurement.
{"what": "Modifying a surface, as before an etch: N replaced by 3 Br, on bare AlN(10-10)", "coverage": "2 exchanges in the cell, which is 2.2 per nm², or 1/3 for each (1×1) cell of the unreconstructed face", "series": "The coverage changes, through 1, 2, 3 and 4 in the cell.", "method": "Plane-wave PAW DFT in our DFT code, with a smooth cutoff centred on 570 eV, a Γ-centred 2×2 mesh, a dipole correction, and Gaussian smearing of 0.02 eV, extrapolated to zero. Slabs and gases were relaxed in r²SCAN+rVV10. RPBE, rev-vdW-DF2 and HSE06 are single points on the r²SCAN+rVV10 structures and lattice, and of those only rev-vdW-DF2 has dispersion. The cell keeps the untreated lattice, so a modified layer can be strained. Energies have no zero-point, thermal or spin–orbit terms, and none is a barrier. Each slab's energy had a search for lower electronic states, spin-polarised ones included (a lighter one in HSE06). Each gas is the lowest of a few shapes, in each functional's own lowest spin, which needn't be the measured ground state.", "starting_surface": "Al₄₈N₄₈, over 92.6 Å². The slab was cut from the bulk crystal, with 4 bilayers and a bare, relaxed back. The lowest 2 are held.", "search": "Basin hopping with short anneals, on the learned potentials PET-MAD-XS and PET-MAD-S (1.6), which have no spin, tried 6,967 structures, with the added atoms on the surface, in its bonds and beneath it. From the lowest, 200 more were tried on another learned potential. The lowest structures on like materials, at a lower coverage (repeated at other sites) and with other added elements were also tried here, first on a learned potential. The surface's own atoms could move, but none was added or lost beyond the exchange, which fixes only the net composition. A structure didn't count if a molecule had come off, if two like added atoms had bonded, if one lay among the held atoms, or if it stood over 6 Å above the starting top. DFT calculated 17 of them and relaxed 8, with PET-MAD-S choosing the optimiser's steps. The lowest in this cell needn't be the real surface's form, nor one that it can reach.", "known_errors": "This surface's values haven't been checked against measurements. On elemental metals, r²SCAN+rVV10 overbound 14 measured adatoms by a mean 12% of their bonds (0.41 eV), and RPBE erred by 5%. Against nine measured enthalpies of reactions among main-group gases, the bare electronic energies were off by a mean 2% (0.16 eV) in r²SCAN+rVV10, 8% in RPBE, 5% in rev-vdW-DF2 and 2% in HSE06. Against four of tungsten's fluorides, which also lack spin–orbit coupling, r²SCAN+rVV10 overbound by a mean 7% (0.9 eV). Removal energies haven't been checked against measurements, and aren't etch rates. They can jump by several eV between coverages, with how well the hole heals. Of about 1,600 whose remaining atoms another calculation also reached, a fifth were over 10% lower with the rest in its lowest known form. RPBE's removal energies can be far below the others'. In one test each on Si, TiN and HfO₂, relaxing the slabs in RPBE at its own volume raised them by 1, 5 and 19% (up to 0.65 eV), which closed under a fifth of that difference. A second search, twice as hard and from another seed, ended over 0.05 eV a cell above or below the first in 3 of 78 plain overlayers, and in 33 of 76 rebuilt layers. Those 33 differed by a median 3% of the mean reaction energy (0.04 eV), and four by over 10%. On the same structures and one k-point, VASP differed from our DFT code by a mean 0.7% in both 173 reaction energies (0.01 eV) and 100 removal energies (0.03 eV). Lower structures can still have been missed. A rebuilt layer's shift of levels depends on the structure that its search ended in, which all the methods share. In 76 such layers a second search moved it by a mean 22% (0.24 eV) in r²SCAN+rVV10, and by up to 2 eV, with a change of sign. It moved 78 plain overlayers' shifts by a mean 4%, and seven of those by 0.05 to 0.5 eV.", "lowest_structure_in_r²SCAN+rVV10": "Back bonds broken in the cell, besides those of the atoms that were exchanged: 0. Added atoms that lie beneath a neighbour: 0. Atoms other than H, N, O, S and halogens that lie over 1.2 Å from the starting places that they best match: 1 Al (up to 1.2 Å). New bonds among the surface's own atoms: 2 Al–N.", "reaction_energies_eV (negative is downhill)": [{"reaction": "N(surface) + 3 HBr(g) → 3 Br(surface) + NH₃(g)", "mean_from_the_starting_surface": {"r²SCAN+rVV10": -4.93, "RPBE": -3.57, "rev-vdW-DF2": -4.49, "HSE06": -4.36}, "methods_on_its_sign": "they agree", "mean_from_1_to_2_in_the_cell": {"r²SCAN+rVV10": -4.66, "RPBE": -3.22, "rev-vdW-DF2": -4.24, "HSE06": -4.03}}, {"reaction": "N(surface) + 3/2 Br₂(g) → 3 Br(surface) + 1/2 N₂(g)", "mean_from_the_starting_surface": {"r²SCAN+rVV10": -5.51, "RPBE": -4.19, "rev-vdW-DF2": -4.98, "HSE06": -4.88}, "methods_on_its_sign": "they agree"}], "taking_off_an_atom": {"about": "The energy to take one atom of the surface into the gas, alone or with ligands from within 5 Å. PET-MAD-S ranked up to 12 unlike atoms that have enough within that reach, mostly with only their own and the nearest others, and DFT relaxed what the easiest of those left behind. That had no further search, so each value is an upper bound on its reaction's energy in this cell. A lone atom was taken from a modified site. Bonds and moves are net changes, since a like atom can drop into the hole. Only these products were tried.", "from_this_surface": [{"leaves_as": "AlBr₃(g)", "its_unpaired_electrons_in_r²SCAN+rVV10": 0, "energy_eV": {"r²SCAN+rVV10": 5.26, "RPBE": 2.58, "rev-vdW-DF2": 4.78, "HSE06": 4.12}, "methods_on_the_sign": "they agree", "bonds_cut": {"Al–N": 2, "Al–Br": 3}, "net_bonds_gained_by_the_rest": {"Al–Br": -1}, "its_ligands": "It had 2 of its 3 ligands, and took 1 from other atoms.", "atoms_tried": 11, "largest_move_of_the_rest_Å": 1.78}]}, "the_modified_layer": {"about": "All in r²SCAN+rVV10, as means over each group. For the surface's own atoms, two numbers are the values before and after the modification. Bonds are judged by distance. A back bond joins two of the starting surface's atoms, other than H and terminal groups, and counts as broken once it's 25% longer or another atom has gone into it. ICOHP (more negative for a stronger covalent bond, and not a bond energy) and the bond order ICOBI come from our DFT code's own, still provisional projection, and compare only between bonds of the same elements. Bader's charges are left out where their basins are in doubt. Löwdin's depend on the projection, and show only trends.", "added_atoms": [{"atoms": "5 Br, bonded to 2 Al", "height_over_those_Å": 1.85, "Bader_charge_e": -0.82, "Löwdin_charge_e": -0.07, "Br–Al": {"length_Å": 2.496, "range_Å": [2.37, 2.76], "ICOHP_eV": -4.15, "ICOBI": 0.54}}, {"atoms": "1 Br, bonded to 1 Al", "height_over_those_Å": 2.26, "Bader_charge_e": -0.81, "Löwdin_charge_e": -0.27, "Br–Al": {"length_Å": 2.302, "ICOHP_eV": -6.59, "ICOBI": 0.86}}], "lowest_and_highest_added_atom_over_the_starting_top_Å": [0.73, 2.4], "mean_distance_to_the_nearest_like_added_atom_Å": {"Br": 3.4}, "the_surface's_atoms": [{"atoms": "7 Al, bonded to 1 Br of the added atoms", "rise_Å": 0.18, "Bader_charge_e": [2.45, 2.47], "change_of_Löwdin_charge_e": -0.13, "back_bonds_an_atom": {"before": 3.3, "kept": 2.9, "lost_in_the_exchange": 0.4, "new": {"N": 0.1}}, "kept_back_bonds": {"to": "N", "length_Å": [1.838, 1.871], "ICOHP_eV": [-6.08, -5.69], "ICOBI": [0.708, 0.642]}}, {"atoms": "2 Al, bonded to 2 Br of the added atoms", "rise_Å": 0.21, "Bader_charge_e": [2.47, 2.45], "change_of_Löwdin_charge_e": -0.19, "back_bonds_an_atom": {"before": 3.5, "kept": 2.0, "lost_in_the_exchange": 1.5, "new": {"N": 0.5}}, "kept_back_bonds": {"to": "N", "length_Å": [1.882, 1.886], "ICOHP_eV": [-5.44, -5.5], "ICOBI": [0.598, 0.634]}}], "broken_back_bonds_in_the_cell": 0}, "levels_eV": {"about": "The edges are the highest filled and lowest empty levels on the mesh, from the vacuum over the top face. The whole slab's are often states of its untreated back, so the upper half's take only levels with a third or more of their weight above about the starting slab's middle, and can jump by 1 eV or more as a level crosses that share. They are a thin slab's, which may be surface states, and aren't the bulk's ionisation energy or electron affinity.", "edges": {"r²SCAN+rVV10": {"before": {"whole_slab": [-5.83, -2.68], "upper_half": [-5.83, -2.68]}, "after": {"whole_slab": [-6.7, -3.96], "upper_half": [-6.7, -2.98]}}, "HSE06": {"before": {"whole_slab": [-6.3, -2.43], "upper_half": [-6.3, -2.43]}, "after": {"whole_slab": [-7.29, -3.82], "upper_half": [-7.29, -2.83]}}}, "rise_of_the_vacuum_level_over_the_held_atoms'_potential": {"r²SCAN+rVV10": 1.4, "RPBE": 1.35, "rev-vdW-DF2": 1.25, "HSE06": 1.51}}, "other_structures": {"others_that_r²SCAN+rVV10_relaxed_to_within_0.01_to_0.2_eV_a_cell": 2, "some_with_other_sites_or_bonds (which needn't be the next lowest)": [{"r²SCAN+rVV10_energy_above_this_one_eV_a_cell": 0.1, "added_atoms": "2 Br bonded to 1 Al; 2 Br bonded to 2 Al; 2 Br bonded to 3 Al. Broken bonds of the surface's own: 0. New ones: 2."}, {"r²SCAN+rVV10_energy_above_this_one_eV_a_cell": 0.68, "added_atoms": "5 Br bonded to 2 Al; 1 Br bonded to 1 Al. Broken bonds of the surface's own: 2. New ones: 3."}]}, "structure": {"about": "Relaxed in r²SCAN+rVV10, in Cartesian Å, and without its 48 deepest atoms.", "cell": [[10.556, 0.0, 0.0], [-4.685, 8.773, 0.0], [0.0, 0.0, 28.0]], "added": ["Br 5.46 5.65 13.26", "Br 7.35 0.07 13.14", "Br -0.74 7.29 13.00", "Br 1.65 3.54 12.97", "Br 4.35 1.67 11.62", "Br 7.22 3.15 11.59"], "others": ["Al 1.01 7.90 11.14", "Al 8.42 0.57 11.04", "Al 5.56 6.08 11.00", "Al 2.73 4.54 10.95", "Al -2.06 7.41 10.91", "Al 0.23 3.01 10.87", "N 1.69 0.16 10.82", "N 1.94 6.19 10.78", "N -0.64 4.56 10.75", "N 4.69 7.69 10.71", "N -0.84 1.63 10.14", "N 7.28 6.11 10.11", "N 4.49 4.71 10.11", "Al 5.39 3.10 10.04", "N 6.93 0.09 10.03", "Al -2.22 4.57 10.00", "Al -4.56 8.76 9.97", "Al 2.56 1.44 9.97", "N -0.44 7.48 9.96", "N 1.88 3.17 9.94", "Al 0.35 5.77 9.90", "Al 3.16 7.20 9.84", "N 5.73 2.44 8.34", "Al 9.37 2.19 8.31", "Al 6.63 0.72 8.31", "N 8.45 3.88 8.25", "Al -3.52 6.60 8.24", "Al -0.76 8.05 8.23", "N 3.03 0.96 8.22", "Al 4.29 5.12 8.19", "Al 1.57 3.67 8.16", "N -4.40 8.26 8.16", "N 0.68 5.32 8.11", "N 3.42 6.76 8.09", "N 8.27 0.97 7.36", "Al 6.84 3.66 7.35", "N 5.95 5.33 7.34", "Al 4.11 2.20 7.34", "N 0.45 2.40 7.33", "N -1.87 6.80 7.33", "Al -0.99 5.12 7.32", "Al 1.37 0.75 7.32", "N 0.87 8.30 7.32", "Al 4.50 8.08 7.32", "N 3.23 3.86 7.30", "Al 1.74 6.61 7.29"]}, "run_times": ["r²SCAN+rVV10 relaxation of the starting surface in our DFT code, with other functionals' single points (96 atoms): 544 s on 16 vCPUs (Intel Xeon).", "r²SCAN+rVV10 relaxations of a gas in our DFT code, with other functionals' single points, 5 runs (2 to 4 atoms): 55 to 321 s each on 8 vCPUs (AMD EPYC).", "relaxations with the treatment undone, on the learned potential PET-MAD-S (1.6): 131 s on 16 vCPUs (Intel Xeon).", "HSE06 single points in our DFT code, from r²SCAN+rVV10's states, 2 runs (96 to 100 atoms): 525 to 748 s each on 32 vCPUs (AMD EPYC 9755).", "basin hopping on the learned potentials PET-MAD-XS and PET-MAD-S (1.6), 2 runs (100 atoms): 1,100 to 1,177 s each on 16 vCPUs (Intel Xeon).", "random changes to structures, with no calculation: 9 s on 4 vCPUs (Intel Xeon).", "relaxations with a learned potential, and not DFT, 4 runs (100 atoms): 1 to 24 s each on one shared H100.", "r²SCAN+rVV10 relaxations of a coverage's candidates in our DFT code, with other functionals' single points (100 atoms): 861 s on 16 vCPUs (AMD EPYC).", "r²SCAN+rVV10 relaxations of the surfaces that products leave behind, in our DFT code, with other functionals' single points (96 atoms): 378 s on 16 vCPUs (Intel Xeon)."]}